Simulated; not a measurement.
{"formula": "C6H13CdNO9", "space_group": "P2_1", "property": "effective masses", "method": {"name": "r²SCAN+rVV10 without spin–orbit coupling or phonons, as the bare bands' conductivity masses, averaged over each edge's carriers at 300 K", "program": "The DFT code and BoltzTraP2 26.3.1", "known_error": "We have no test on bands as narrow as its holes', whose masses depend strongly on the functional, and whose real carriers often hop as small polarons, while in our tests the electrons' masses of 12 semiconductors were 8% off HSE06's."}, "notes": ["The layers lie in the ab plane.", "A carrier's mass is the harmonic mean over directions.", "The distance to the next band is the least at one k-point, among the states within 0.1 eV of the edge.", "Coordinates of k are in the reciprocal axes of the conventional cell.", "The remaining notes are on the crystal's structure and ground state.", "The gap in r²SCAN+rVV10 is typically 20 to 30% too narrow, by our tests."], "structure": {"cell": {"a": 6.899, "b": 8.326, "c": 9.639, "beta": 110.02}, "sites": [["N", "2a", 0.0049, 0.0105, 0.2723], ["H", "2a", 0.0693, 0.049, 0.3814], ["H", "2a", 0.0688, 0.6069, 0.7899], ["H", "2a", 0.1218, 0.9736, 0.2374], ["H", "2a", 0.0998, 0.4185, 0.7343], ["H", "2a", 0.0879, 0.6998, 0.107], ["H", "2a", 0.1271, 0.5293, 0.3671], ["H", "2a", 0.1188, 0.7228, 0.5224], ["H", "2a", 0.2372, 0.3571, 0.3184], ["H", "2a", 0.2362, 0.7951, 0.674], ["H", "2a", 0.3723, 0.1692, 0.183], ["H", "2a", 0.441, -0.0078, 0.5755], ["H", "2a", 0.4617, 0.6822, 0.4472], ["H", "2a", 0.459, 0.5989, 0.6852], ["Cd", "2a", 0.4175, 0.8757, 0.0633], ["C", "2a", 0.032, 0.9457, 0.8492], ["C", "2a", 0.1669, 0.4732, 0.2778], ["C", "2a", 0.2988, 0.1877, 0.6431], ["C", "2a", 0.3166, 0.5804, 0.2348], ["C", "2a", 0.3748, 0.5017, 0.1102], ["C", "2a", 0.4902, 0.1079, 0.6293], ["O", "2a", 0.073, 0.0292, 0.9645], ["O", "2a", 0.155, 0.8388, 0.8349], ["O", "2a", 0.1301, 0.1477, 0.5476], ["O", "2a", 0.2183, 0.7321, 0.184], ["O", "2a", 0.2592, 0.7458, 0.5891], ["O", "2a", 0.311, 0.2927, 0.7405], ["O", "2a", 0.4082, 0.0696, 0.2407], ["O", "2a", 0.3812, 0.3518, 0.102], ["O", "2a", 0.4233, 0.592, 0.0218]], "relaxed_in": "r²SCAN+rVV10", "starting_structure": "a measured one from the Crystallography Open Database"}, "values": {"electron_mass_mₑ": 1.0, "electron_masses_by_direction_mₑ": {"at 8° from the normal to the bc plane": 0.85, "along b": 0.87, "at 8° from c": 1.9}, "electron_mass_within_layers_mₑ": 0.87, "electron_density_of_states_mass_mₑ": 1.0, "effective_density_of_conduction_states_at_300_K_per_cm3": 2.5e+19, "conduction_bottom_at": "Γ", "distance_to_the_next_conduction_band_eV": 0.11, "hole_mass_mₑ": 6.3, "hole_masses_by_direction_mₑ": {"along b": 3.2, "normal to the bc plane": 8.4, "along c": 21}, "hole_mass_within_layers_mₑ": 4.8, "hole_density_of_states_mass_mₑ": 7.0, "effective_density_of_valence_states_at_300_K_per_cm3": 4.7e+20, "valence_top_at": "near k = (0.3, 0, −0.37)", "distance_to_the_next_valence_band_eV": 0.11}, "ground_state": {"method": "r²SCAN+rVV10", "program": "dft", "energy_above_hull_meV_per_atom": 82, "magnetic_order": "none"}, "run_times": {"this_property": ["r²SCAN+rVV10 single point with band energies, 6 runs (60 atoms, 24 k-points): from 8 s (bands at 1 k-point) to 4.5 min (bands at 320 k-points) on 16 vCPUs (AMD EPYC), summing to 8.6 min.", "BoltzTraP2, band interpolation and Boltzmann transport (60 atoms, 10 bands, 530 irreducible k-points): 5 s on 4 vCPUs (Intel Xeon).", "Together these used 2.3 vCPU-hours."]}}